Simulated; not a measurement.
{"formula": "MgMnTe2", "space_group": "P-4m2", "property": "piezoelectric response", "method": {"name": "r²SCAN+rVV10, from the Berry phases and stresses of strained cells, the Born charges and the vibrations at Γ, at 0 K, with those charges from Berry phases, and with the electronic permittivity in PBEsol+U (U = 3.9 eV on Mn), in its magnetic order", "program": "dft", "known_error": "In our tests of r²SCAN on three crystals like wurtzite, d₃₃ was 2 to 20% from the measured one, and a soft crystal's coefficients, or those whose electrons' and atoms' parts largely cancel, can be much further off; none of those tests was on a magnet."}, "notes": ["The coefficients are the independent ones of one domain, in Voigt's notation, with x along a and y in the plane of a and b. e is for a held strain, and d for a free crystal. Both change sign in the inverted crystal.", "The values leave out spin–orbit coupling.", "The remaining notes are on the crystal's structure and ground state.", "Without a U, the gap in r²SCAN+rVV10 of a compound with moments on an open d shell can be several times too narrow.", "With spin–orbit coupling a gap in r²SCAN+rVV10 is usually too narrow, so it needn't be nearer the real one than the gap without.", "r²SCAN+rVV10 can choose the wrong magnetic order, or give one to a crystal that really has none."], "caution": "Some of these results are doubtful; see the notes after them.", "structure": {"cell": {"a": 4.495, "c": 6.363}, "sites": [["Mg", "1a", 0, 0, 0], ["Mn", "1c", 0.5, 0.5, 0.5], ["Te", "2g", 0, 0.5, 0.2576]], "relaxed_in": "r²SCAN+rVV10", "starting_structure": "a calculated one from the Materials Project"}, "values": {"largest_longitudinal_e_C_per_m2": 0.12, "largest_longitudinal_d_pC_per_N": 3.4, "largest_shear_d_pC_per_N": 6.5, "size_of_hydrostatic_d_pC_per_N": 0.0, "largest_longitudinal_g_mV_m_per_N": 46.1, "largest_thickness_coupling_k2_percent": 0.3, "largest_shear_thickness_coupling_k2_percent": 1.0, "largest_clamped_film_e31f_C_per_m2": 0.12, "largest_harvesting_figure_GPa": 0.2, "e_C_per_m2": {"e15": -0.11, "e31": -0.08}, "d_pC_per_N": {"d15": -6.5, "d31": -2.3}, "elastic_constants_GPa": {"C11": 60.1, "C12": 25.8, "C13": 35.6, "C33": 50.7, "C44": 17.2, "C66": 7.8}}, "ground_state": {"method": "r²SCAN+rVV10", "program": "dft", "energy_above_hull_meV_per_atom": 19, "magnetic_order": "antiferromagnetic"}, "notes_on_the_results": {"notes": ["Those differ slightly, which adds to the error of any difference between the runs, and can by itself fail a check.", "Perturbation theory here doesn't take r²SCAN with spin, so the electronic permittivity, on which k² and g rest in part, is PBEsol+U's. HSE06 gave no electronic permittivity. The response to a field didn't converge with the k-points of our usual mesh, and no finer one was run. So PBEsol stood in for HSE06, with a U of 3.9 eV on Mn. In our tests PBEsol+U's value was 8 to 34% above HSE06's in seven magnets, and 81% in one with a narrow gap, so it doesn't compare well with another crystal's in HSE06.", "The longitudinal e is largest in size along (x, y, z) = (0.82, 0.00, 0.58), at −0.12 C/m². Of that, +0.59 comes from the electrons with the atoms held, and −0.71 from the atoms' shifts.", "A plate's most nearly longitudinal thickness vibration has a coupling k² of up to 0.3%, with the plate's normal along (x, y, z) = (0.82, 0.00, 0.57). Along it, the static permittivity with the cell held is 8.3, and the stiffness against stretching is 63 GPa. A shear thickness vibration's k² is up to 1.0%, with the normal along a. Its motion is along (x, y, z) = (0.00, 0.00, 1.00), with an e of 0.11 C/m² in size and a stiffness at zero field of 17.2 GPa. The static permittivity along that normal is 8.3.", "In a film that its substrate holds in the plane, the transverse coefficient e₃₁,f, which is the charge on its faces for a stretch in the plane, is up to 0.12 C/m² in size, with the film's normal along (x, y, z) = (0.81, 0.00, 0.59). With that normal, e₃₁,f is +0.12 C/m² for a stretch along (x, y, z) = (−0.59, 0.00, 0.81), against +0.10 for one across that. Of the +0.12, −0.57 comes from the electrons with the atoms held, and +0.69 from the atoms' shifts, to which the vibration at 239 cm⁻¹ (83% Mg and 17% Te, by kinetic energy) gives +0.35. The harvesting figure e₃₁,f²/ε is up to 0.20 GPa, with the normal along (x, y, z) = (0.81, 0.00, 0.59), where the film's relative permittivity is 8.3.", "In size, the largest longitudinal d is 3.4 pC/N, along (x, y, z) = (0.82, 0.00, 0.58). The largest voltage coefficient g of a plate with electrodes on its faces, which is d over the free crystal's permittivity, both along its normal, is 46.1 mV m/N, along (x, y, z) = (0.81, 0.00, 0.58). The largest shear coefficient of any cut is 6.5 pC/N in size, with the field along a, and the shear in a plane that contains the field. The crystal isn't polar, so an equal pressure on all sides gives no polarisation.", "The electrons' and the atoms' parts largely cancel, so e and the figures that follow from it are rough.", "For comparison, the crystal was relaxed again and calculated wholly in PBEsol, with a U of 3.9 eV on Mn, without dispersion forces. Its volume there is 1.6% larger. Its gap on the k-mesh is then 2.37 eV. That gives a largest longitudinal e of 0.11 C/m² and d of 3.4 pC/N. That relaxation, and any run in PBEsol with phonons or Berry phases, count in this record's times, but not in its values."]}, "run_times": {"this_property": ["r²SCAN+rVV10 finite-difference Γ-point phonons with their ground state (8 atoms, 75 k-points, spin-polarised): 97 s on 16 vCPUs (Intel Xeon).", "r²SCAN+rVV10 single point with Berry-phase polarisation, 7 runs (8 atoms, spin-polarised): from 12 s (4×4×4 k-mesh) to 40 s (5×5×5 k-mesh) on 4 vCPUs, summing to 2.4 min.", "r²SCAN+rVV10 single point with Berry-phase polarisation, 6 runs (8 atoms, 5×5×5 k-mesh, spin-polarised): 8 to 20 s each on 16 vCPUs, summing to 98 s.", "HSE06 single point (8 atoms, 16 k-points, spin-polarised): 9 s on 16 vCPUs (AMD EPYC).", "HSE06 DFPT permittivity and Born charges with their ground state (8 atoms, 16 k-points, spin-polarised): 6.2 min on 32 vCPUs (Intel Xeon).", "PBEsol+U single point, 2 runs (8 atoms, spin-polarised): 5 s (32 k-points) and 8 s (147 k-points) on 4 vCPUs.", "PBEsol+U single point (8 atoms, 147 k-points, spin-polarised): 13 s on 4 vCPUs (Intel Xeon).", "PBEsol+U single point with band energies, 2 runs (8 atoms, 147 k-points, spin-polarised): 13 s (bands at 3 k-points) and 33 s (bands at 39 k-points) on 4 vCPUs (Intel Xeon).", "PBEsol+U DFPT permittivity and Born charges with their ground state (8 atoms, 16 k-points, spin-polarised): 48 s on 4 vCPUs (AMD EPYC).", "PBEsol+U DFPT permittivity and Born charges with their ground state (8 atoms, 75 k-points, further k-points of its own for the field's response, spin-polarised): 20 s on 16 vCPUs (AMD EPYC).", "PBEsol+U relaxation (8 atoms, 32 k-points, spin-polarised, 5 steps): 11 s on 4 vCPUs (AMD EPYC 9R45).", "PBEsol+U single point with band energies, 2 runs (8 atoms, 147 k-points, spin-polarised): 15 s (bands at 3 k-points) and 29 s (bands at 39 k-points) on 4 vCPUs (Intel Xeon 6975P-C).", "PBEsol+U DFPT Γ-point phonons, permittivity and Born charges with their ground state (8 atoms, 75 k-points, further k-points of its own for the field's response, spin-polarised): 85 s on 16 vCPUs (Intel Xeon).", "PBEsol+U single point with Berry-phase polarisation, 5 runs (8 atoms, 4×4×4 k-mesh, spin-polarised): 7 to 16 s each on 4 vCPUs, summing to 53 s.", "Together these used 5.1 vCPU-hours."]}}